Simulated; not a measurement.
{"material": "amorphous SiO₂/largely crystalline HfO₂ with an oxide layer of 75% Ce and 25% Ac", "family": "dipole layers between amorphous silica and largely crystalline hafnia", "design": {"dopant": "Ac", "codopant": "Ce", "share": 75}, "added_cations_1e14_per_cm2": {"Ac": 1.81, "Ce": 5.44}, "method": "Learned potentials made this structure. NEP89 quenched the two films, and PET-MAD relaxed them, and then, with every mass set to 25 u, melted the middle of the stack at 5000 K, held it at 3200 K for 4.5 ps, cooled it to 1400 K in 9 ps and then to 100 K, and relaxed it. r²SCAN at 500 eV (PAW, Γ point, dipole correction) then relaxed it for up to 12 steps, towards 0.12 eV/Å. Atoms tagged 0 stayed where the potentials put them, and those tagged 2 moved as one body. The undoped stacks' and crystalline oxides' values were calculated beforehand in the DFT code, with the same PAW files. A threshold shift is the vacuum step of a blank, which is the same stack with a layer of HfO₂, less this stack's.", "check_against_measurements": "This method missed its check: for six elements, differences between mean shifts were 0.32 V off, where 0.25 was allowed and predicting no change gives 0.44. That supports a large change's direction, and not its size. The other quantities are unchecked. No measured shift was compared for Ac. No measured shift was compared for Ce.", "limits": "There is no silicon channel, gate metal or fixed charge, and the layer was put at the interface by hand. The potentials have no explicit long-range electrostatics. PET-MAD's energies favour large dipoles more than r²SCAN's do, so it probably exaggerates differences between layers. The slab's free faces can set its gap. The melt's height is fixed by an assumed volume for each oxide, which the added thickness mostly repeats.", "note": "This is one small glass. Its step scatters from glass to glass by 0.6 to 1.2 V, depending on the layer, so only the mean of many is a prediction. A state's shares are as the DFT code divides it among the atoms, and another division would give other shares.", "zero_of_the_shifts": "The blank only adds HfO₂ to HfO₂, which should shift nothing, yet its vacuum step lies 0.26 ± 0.05 V from that of the stack with no layer, for an unknown cause. So the zero of these shifts is unsure by about that much, and those from the blank were mostly more negative than the measured ones.", "threshold_shift_of_all_cells_V": {"mean": -0.595, "standard_error": 0.069, "cells": 121, "mean_from_the_stack_with_no_layer": -0.328}, "r2SCAN": {"vacuum_step_hafnia_less_silica_eV": -0.599, "slab_gap_eV": 1.111, "highest_filled_state_shares": {"O": 0.94, "Si": 0.0, "Hf": 0.05, "Ce": 0.0, "Ac": 0.01}, "lowest_empty_state_shares": {"O": 0.04, "Si": 0.0, "Hf": 0.0, "Ce": 0.96, "Ac": 0.0}, "threshold_shift_V": -0.491, "largest_force_left_eV_per_angstrom": 0.085, "dopants": {"Ac": {"effective_coordination_number": 6.47, "oxygen_bond_angstrom": 2.577, "share_of_its_oxygens_on_Si": 0.14, "share_of_its_oxygens_on_Hf": 1.0}, "Ce": {"effective_coordination_number": 4.0, "oxygen_bond_angstrom": 2.165, "share_of_its_oxygens_on_Si": 0.57, "share_of_its_oxygens_on_Hf": 0.43}}, "Si_O_Si_bridges": 38, "oxygens_on_one_Si": 20, "O_O_bonds": 0}, "structure_from_the_learned_potentials": {"cell_angstrom": [10.5, 10.5, 30.0], "elements": "O O O Si O O Si Si O O O O O O Si O O Si Si O O O Si O O Si Si Si Si O O O Si Si O O O O O O O O O Si O Si O O O O O O Si Si Si O Si O Si O Si O O Si O Si Si O O O O O O O Hf Hf O O O Hf O O O Hf O Hf Hf O O O O Hf O Hf O O Hf O Hf O Hf O O Hf O Hf O O O O O O Hf O O O O Hf Hf Hf O O O O O Hf O Hf O O O Hf Hf Hf O O Hf O Hf O O O O O Ce O O O O Ce O O Ce Ce O O O Ce O O Ac O O O Ce O Ac", "tags": "01010100010011000111100111110000001010000111001100110011100000001111001121211112211112222111111121111222212212222111221122211112121121122122112111111111111111111111111", "positions_angstrom": [[1.491, 1.993, 8.944], [2.222, 4.216, 10.29], [9.067, 2.102, 5.438], [5.425, 10.344, 15.971], [9.126, 8.83, 7.596], [1.254, 6.179, 11.735], [10.117, 4.784, 8.32], [3.852, 3.66, 6.607], [1.049, 8.034, 7.663], [4.852, 8.276, 10.506], [8.272, 7.332, 5.596], [5.706, 0.946, 8.165], [7.014, 2.014, 10.082], [0.283, 10.16, 9.138], [5.2, 6.271, 7.222], [8.322, 10.027, 5.401], [3.523, 3.583, 8.167], [0.446, 1.089, 9.877], [1.675, 4.626, 11.741], [0.28, 3.847, 12.101], [1.989, 10.45, 13.629], [2.605, 4.09, 5.695], [10.39, 8.672, 8.598], [0.905, 0.915, 11.436], [0.858, 4.334, 14.962], [8.278, 2.096, 11.163], [9.733, 7.109, 18.02], [9.47, 4.689, 11.505], [1.323, 4.971, 6.069], [8.034, 4.657, 5.792], [4.728, 7.453, 6.216], [4.507, 6.543, 8.669], [7.152, 0.854, 8.916], [3.943, 8.838, 6.512], [2.384, 7.514, 9.962], [4.949, 4.838, 6.517], [9.902, 4.838, 9.911], [9.481, 3.463, 7.616], [6.614, 1.457, 5.719], [8.233, 0.871, 7.697], [0.058, 4.29, 5.33], [6.999, 10.006, 9.733], [5.935, 9.444, 17.272], [3.818, 7.807, 9.353], [1.112, 4.947, 7.698], [1.286, 8.006, 6.05], [9.499, 1.782, 10.123], [3.863, 2.237, 10.445], [4.82, 10.1, 6.085], [6.773, 6.34, 7.483], [8.216, 3.665, 11.577], [10.3, 7.688, 9.884], [9.26, 3.594, 5.999], [5.319, 1.043, 6.575], [2.783, 2.945, 9.453], [6.363, 3.801, 14.398], [1.731, 10.154, 12.077], [9.29, 6.03, 7.68], [9.034, 8.709, 5.971], [0.013, 8.662, 5.322], [8.076, 6.075, 6.599], [2.578, 8.879, 5.662], [1.52, 6.485, 5.572], [8.101, 0.973, 6.074], [0.22, 5.888, 18.547], [6.086, 5.413, 14.231], [1.082, 7.531, 10.888], [5.372, 5.477, 12.752], [3.565, 8.89, 8.091], [4.25, 2.17, 6.179], [2.968, 10.049, 11.075], [9.236, 7.064, 16.515], [6.952, 5.472, 23.972], [0.398, 10.387, 20.807], [4.24, 5.71, 24.072], [3.991, 10.086, 19.998], [4.683, 3.11, 18.222], [3.871, 10.075, 15.792], [2.718, 6.74, 21.122], [4.357, 1.807, 24.111], [8.264, 0.358, 24.114], [8.616, 10.253, 19.329], [7.634, 4.324, 20.819], [2.388, 8.927, 15.098], [5.888, 0.105, 19.868], [7.022, 7.4, 23.285], [1.458, 3.666, 22.502], [5.319, 7.422, 24.504], [0.038, 3.59, 24.091], [5.566, 10.233, 12.238], [0.126, 1.427, 18.402], [5.217, 3.385, 16.26], [7.714, 2.222, 18.934], [7.102, 0.426, 18.246], [8.328, 1.398, 21.738], [8.873, 9.05, 13.804], [9.615, 9.18, 23.907], [3.387, 9.741, 21.899], [3.951, 5.164, 20.474], [3.841, 7.995, 13.719], [9.569, 1.723, 20.062], [8.081, 8.158, 24.678], [8.367, 6.283, 22.14], [9.23, 5.209, 23.665], [5.748, 2.056, 22.678], [6.39, 3.837, 19.156], [2.771, 2.216, 23.029], [4.951, 5.497, 22.257], [6.347, 9.978, 14.684], [2.386, 5.122, 23.508], [3.035, 0.099, 24.271], [8.54, 9.113, 22.196], [6.442, 3.978, 22.523], [0.935, 8.74, 11.939], [8.373, 0.257, 16.49], [3.015, 5.688, 18.676], [10.314, 6.869, 24.151], [4.23, 9.036, 23.741], [9.686, 8.942, 20.402], [10.41, 0.523, 16.632], [4.688, 3.757, 24.586], [5.548, 0.117, 24.231], [8.075, 3.397, 23.57], [5.598, 5.791, 19.442], [0.796, 9.403, 16.12], [9.367, 5.456, 20.411], [2.344, 3.936, 20.738], [9.442, 1.902, 23.448], [3.237, 3.757, 16.035], [0.263, 0.452, 24.058], [0.158, 8.402, 18.534], [8.249, 0.29, 14.301], [6.884, 0.217, 22.605], [1.85, 7.179, 19.311], [10.025, 3.64, 19.887], [2.934, 7.45, 23.967], [1.744, 0.32, 22.538], [0.286, 7.259, 20.851], [1.35, 6.927, 22.76], [5.855, 8.871, 22.338], [0.354, 2.013, 21.928], [0.078, 5.16, 22.101], [0.892, 8.896, 22.874], [2.897, 1.057, 19.635], [5.593, 8.213, 12.876], [8.096, 1.229, 12.494], [5.18, 3.554, 20.77], [1.152, 7.267, 14.409], [1.615, 1.657, 16.27], [9.474, 7.085, 14.309], [4.945, 5.61, 15.411], [4.119, 2.22, 13.86], [4.904, 3.265, 12.494], [4.862, 0.042, 10.384], [9.993, 1.297, 14.755], [5.82, 1.367, 16.493], [8.567, 7.05, 19.208], [1.569, 2.428, 14.398], [2.738, 4.265, 12.899], [9.163, 5.983, 12.376], [5.177, 7.014, 17.5], [6.542, 4.53, 17.234], [3.366, 8.492, 18.979], [7.081, 6.682, 14.305], [2.552, 5.661, 15.048], [2.991, 7.341, 16.335], [2.169, 2.964, 18.406]]}, "structure_after_r2SCAN": {"cell_angstrom": [10.5, 10.5, 30.0], "elements": "O O O Si O O Si Si O O O O O O Si O O Si Si O O O Si O O Si Si Si Si O O O Si Si O O O O O O O O O Si O Si O O O O O O Si Si Si O Si O Si O Si O O Si O Si Si O O O O O O O Hf Hf O O O Hf O O O Hf O Hf Hf O O O O Hf O Hf O O Hf O Hf O Hf O O Hf O Hf O O O O O O Hf O O O O Hf Hf Hf O O O O O Hf O Hf O O O Hf Hf Hf O O Hf O Hf O O O O O Ce O O O O Ce O O Ce Ce O O O Ce O O Ac O O O Ce O Ac", "tags": "01010100010011000111100111110000001010000111001100110011100000001111001121211112211112222111111121111222212212222111221122211112121121122122112111111111111111111111111", "positions_angstrom": [[1.491, 1.993, 8.944], [2.184, 4.25, 10.243], [9.067, 2.102, 5.438], [5.487, 10.418, 15.86], [9.126, 8.83, 7.596], [1.244, 6.201, 11.75], [10.117, 4.784, 8.32], [3.852, 3.66, 6.607], [1.049, 8.034, 7.663], [4.839, 8.304, 10.496], [8.272, 7.332, 5.596], [5.706, 0.946, 8.165], [6.991, 2.051, 10.041], [0.28, 10.166, 9.126], [5.2, 6.271, 7.222], [8.322, 10.027, 5.401], [3.523, 3.583, 8.167], [0.427, 1.098, 9.858], [1.669, 4.652, 11.706], [0.281, 3.867, 12.074], [2.074, 10.481, 13.53], [2.605, 4.09, 5.695], [10.39, 8.672, 8.598], [0.876, 0.954, 11.424], [0.89, 4.4, 14.845], [8.253, 2.111, 11.124], [9.845, 7.208, 17.899], [9.46, 4.699, 11.484], [1.323, 4.971, 6.069], [8.034, 4.657, 5.792], [4.728, 7.453, 6.216], [4.507, 6.543, 8.669], [7.152, 0.854, 8.916], [3.943, 8.838, 6.512], [2.385, 7.483, 9.955], [4.949, 4.838, 6.517], [9.906, 4.844, 9.902], [9.481, 3.463, 7.616], [6.614, 1.457, 5.719], [8.233, 0.871, 7.697], [0.058, 4.29, 5.33], [7.005, 10.025, 9.758], [5.958, 9.597, 17.216], [3.813, 7.811, 9.353], [1.112, 4.947, 7.698], [1.286, 8.006, 6.05], [9.474, 1.786, 10.088], [3.851, 2.28, 10.432], [4.82, 10.1, 6.085], [6.773, 6.34, 7.483], [8.207, 3.678, 11.538], [10.294, 7.686, 9.879], [9.26, 3.594, 5.999], [5.319, 1.043, 6.575], [2.758, 2.967, 9.443], [6.408, 3.886, 14.221], [1.724, 10.181, 12.004], [9.29, 6.03, 7.68], [9.034, 8.709, 5.971], [0.013, 8.662, 5.322], [8.076, 6.075, 6.599], [2.578, 8.879, 5.662], [1.52, 6.485, 5.572], [8.101, 0.973, 6.074], [0.352, 5.99, 18.359], [6.114, 5.496, 14.124], [1.079, 7.541, 10.877], [5.397, 5.609, 12.644], [3.565, 8.89, 8.091], [4.25, 2.17, 6.179], [2.882, 10.064, 10.9], [9.296, 7.154, 16.399], [7.058, 5.573, 23.825], [0.458, 10.495, 20.675], [4.346, 5.81, 23.925], [4.092, 10.191, 19.886], [4.782, 3.126, 18.073], [3.933, 10.142, 15.66], [2.828, 6.843, 20.967], [4.463, 1.907, 23.964], [8.37, 0.458, 23.967], [8.684, 10.3, 19.194], [7.761, 4.412, 20.654], [2.439, 8.984, 15.024], [6.0, 0.248, 19.828], [7.128, 7.5, 23.138], [1.564, 3.766, 22.356], [5.425, 7.523, 24.358], [0.144, 3.69, 23.944], [5.47, 10.282, 12.22], [0.191, 1.495, 18.28], [5.266, 3.442, 16.149], [7.822, 2.314, 18.788], [7.185, 0.515, 18.186], [8.422, 1.506, 21.593], [8.923, 9.112, 13.685], [9.721, 9.28, 23.76], [3.477, 9.813, 21.756], [4.061, 5.267, 20.346], [3.858, 7.99, 13.654], [9.657, 1.832, 19.942], [8.187, 8.258, 24.531], [8.474, 6.383, 21.994], [9.337, 5.31, 23.518], [5.854, 2.157, 22.531], [6.49, 3.933, 19.011], [2.877, 2.317, 22.882], [5.057, 5.597, 22.11], [6.401, 9.91, 14.602], [2.492, 5.223, 23.362], [3.141, 0.199, 24.124], [8.646, 9.214, 22.049], [6.548, 4.079, 22.376], [0.924, 8.764, 11.912], [8.433, 0.285, 16.379], [3.14, 5.782, 18.523], [10.42, 6.97, 24.004], [4.336, 9.137, 23.594], [9.787, 9.031, 20.284], [10.459, 0.57, 16.542], [4.794, 3.857, 24.439], [5.654, 0.218, 24.084], [8.182, 3.497, 23.423], [5.707, 5.868, 19.298], [0.821, 9.456, 15.979], [9.481, 5.542, 20.272], [2.468, 4.039, 20.596], [9.548, 2.002, 23.301], [3.267, 3.77, 15.842], [0.369, 0.552, 23.912], [0.256, 8.509, 18.387], [8.293, 0.325, 14.258], [6.99, 0.317, 22.458], [1.971, 7.271, 19.152], [10.178, 3.737, 19.728], [3.04, 7.55, 23.82], [1.85, 0.421, 22.391], [0.395, 7.351, 20.698], [1.456, 7.028, 22.613], [5.961, 8.971, 22.191], [0.45, 2.125, 21.782], [0.183, 5.255, 21.95], [0.998, 8.996, 22.727], [2.946, 1.143, 19.619], [5.625, 8.276, 12.828], [8.033, 1.252, 12.445], [5.302, 3.655, 20.629], [1.171, 7.328, 14.334], [1.672, 1.672, 16.16], [9.526, 7.153, 14.23], [4.963, 5.651, 15.284], [4.195, 2.248, 13.677], [4.959, 3.377, 12.384], [4.818, 0.083, 10.343], [10.049, 1.34, 14.644], [5.924, 1.463, 16.216], [8.687, 7.127, 19.077], [1.616, 2.461, 14.32], [2.785, 4.296, 12.809], [9.128, 6.007, 12.318], [5.246, 7.104, 17.374], [6.62, 4.582, 17.069], [3.457, 8.612, 18.843], [7.103, 6.767, 14.24], [2.582, 5.72, 14.954], [2.993, 7.402, 16.248], [2.197, 3.064, 18.303]]}, "run_times": ["melt and quench of 2 cells with the learned potential PET-MAD, 64 runs (167 atoms): 2,176 to 5,663 s each on 4 vCPUs (AMD EPYC, Intel Xeon).", "r²SCAN relaxation, 126 runs (167 atoms): 623 to 8,731 s each on 16 vCPUs (AMD EPYC, Intel Xeon).", "HSE06 single point, 4 runs (167 atoms): 1,169 to 1,828 s each on 16 vCPUs (AMD EPYC, Intel Xeon).", "r²SCAN relaxation, with no result as it passed its time limit: 21,604 s on 16 vCPUs (Intel Xeon)."]}